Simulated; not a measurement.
{"formula": "RbCr2PaO8", "space_group": "C2/m", "property": "refractive index and optical absorption", "method": {"name": "r²SCAN by independent particles, moved to HSE06's gap, without excitons, local fields, phonons or spin–orbit coupling", "program": "dft", "known_error": "We have no test on magnets, and in our tests on 54 other crystals with direct gaps over 1.2 eV, it missed the refractive index measured below the gap by 3% on average."}, "notes": ["HSE06 can hold up moments and open a false gap in a compound that is really a metal, as many with one d electron or a mixed valence are.", "The onsets share the error of HSE06's gap. In our tests on 44 magnetic insulators of 3d metals, HSE06 missed the measured gap, mostly an edge of absorption, by 0.7 eV on average, and was usually too wide.", "Coordinates of k are in the reciprocal axes of the conventional cell.", "The remaining notes are on the crystal's structure and ground state.", "Few compounds of Pa have been made, so a missing competing phase is likelier than usual.", "r²SCAN can choose the wrong magnetic order, or give one to a crystal that really has none."], "caution": "Some of these results are doubtful; see the notes after them.", "values": {"refractive_index_at_long_wavelengths": 1.96, "electronic_permittivity": 3.82, "refractive_index_at_589_nm": 2.16, "refractive_index_at_589_nm_by_polarisation": {"along b": 2.1, "nearly perpendicular to the ab plane": 2.12, "at 8° from a": 2.26}, "birefringence_at_long_wavelengths": 0.072, "birefringence_at_589_nm": 0.161, "abbe_number": null, "onset_of_direct_absorption_at_1_per_μm_eV": 2.35, "onset_above_band_gap_eV": 0.34, "onset_of_direct_absorption_at_10_per_μm_eV": 2.37, "direct_absorption_at_589_nm_per_μm": 0, "efficiency_of_an_ideal_solar_cell_0.5_μm_thick_by_direct_absorption_percent": 10.7}, "structure": {"cell": {"a": 10.06, "b": 5.696, "c": 7.834, "beta": 91.51}, "sites": [["Rb", "2a", 0, 0, 0], ["Cr", "4i", 0.332, 0, 0.2514], ["Pa", "2c", 0, 0, 0.5], ["O", "4i", 0.1808, 0, 0.3423], ["O", "4i", 0.3334, 0, 0.0482], ["O", "8j", 0.0772, 0.2581, 0.6727]], "relaxed_in": "r²SCAN", "starting_structure": "a calculated one from the Alexandria database"}, "ground_state": {"method": "r²SCAN", "program": "dft", "energy_above_hull_meV_per_atom": 113, "magnetic_order": "ferromagnetic"}, "notes_on_the_results": {"notes": ["Every transition is moved up by 1.89 eV, which makes the least direct gap 2.35 eV, as in HSE06. The band gap in HSE06 is 2.00 eV, and without phonons nothing is absorbed between the two.", "The transition across r²SCAN's least direct gap, at a point near k = (0, 0.47, 0), is weak: its Kane energy 2|p|²/m is 0.05 eV, as a mean over polarisations. No transition at that point up to 3.0 eV higher has a mean Kane energy of 1 eV. But absorption is strong just above that gap, so the transition across the least direct gap doesn't describe the edge.", "The polarisations' onsets lie close together: their spread, from where one reaches 1 per μm to where all do, is 0.01 eV.", "Up to 9 eV, the mean ε₂, smoothed by 0.1 eV, has peaks of 2.4 at 2.6 eV, 1.7 at 5.0 eV, 3.9 at 6.2 eV and 4.8 at 8.5 eV.", "The mean index rises by 0.1306 from 656 to 486 nm, for an Abbe number of 8.9, which doesn't count, since the crystal absorbs at or near those wavelengths.", "Sunlight (AM1.5G) offers 14.6 mA/cm² above the band gap of 2.00 eV, of which a film 500 nm thick on a mirror, with no reflection at its front, absorbs 6.9 by direct transitions. With only the radiative loss of a perfect absorber with that gap, a film's efficiency would be 10.7%. With so indirect a gap a real film also absorbs with a phonon's help, as silicon does, and could be far more efficient. That is as uncertain as the absorption near the edge.", "The shift exceeds the gap that it corrects, so the strength of the absorption near the edge is uncertain. Where that absorption is strong, the index is uncertain too, even at long wavelengths. In a magnet one shift for all transitions is crude, and those within an ion's own shell, which colour many such crystals, are missing. If p, d or f levels of Pa form a band edge, spin–orbit coupling mixes them, which can brighten a weak or forbidden transition, though not one that parity forbids. r²SCAN misplaces the f levels of Pa, so the transitions from or to them are unreliable.", "The remaining notes are on the crystal's structure and ground state.", "The crystal's relaxation began in space group P-3m1 with 12 atoms in the primitive cell, and didn't keep that symmetry.", "Without a U, the gap in r²SCAN of a compound with moments on an open d shell can be several times too narrow."]}, "run_times": {"this_property": ["HSE06 single point with band energies (12 atoms, 36 k-points, bands at 5 k-points, spin-polarised): 5.4 min on 16 vCPUs (Intel Xeon).", "r²SCAN single point with independent-particle optics, 2 runs (12 atoms, 180 k-points, spin-polarised): 44 s (1 k-point for the optics, 37 empty bands) and 7.7 min (67 empty bands, k·p interpolation between the k-points) on 16 vCPUs (Intel Xeon).", "Together these used 3.7 vCPU-hours."]}}